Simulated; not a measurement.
{"property": "cleavage", "host": "CoSi2", "host_structure": "fluorite-type", "plane": "(1 0 0)", "series": ["The cleavage of fluorite-type CoSi2", "The cleavage of fluorite-type crystals on (1 0 0)"], "definition": "The work of separation is the energy to part the crystal at a cut, per unit area, and so is the sum of the two new faces' energies. The rigid one moves the two sides apart with no atom relaxed, and the traction is its slope with the opening. The cut is the one with the lowest relaxed work that was found in the plane's own cell, and the lowest work also counts any wider cell that was searched. Griffith's toughness is the stress intensity at which a sharp mode-I crack on this plane releases the lowest work, by anisotropic elasticity in plane strain. It is given as a range over the directions of the crack's front. It leaves out lattice trapping and plastic flow, so a ductile metal's real toughness is far higher. The z axis is the plane's normal, so a slab's upper face is (1 0 0).", "method": "r²SCAN in VASP 6.6.1 (a patched build), on 18 atoms that are 15.9 Å thick, in a cell of 3.76 × 3.76 Å, with about 12.5 Å of vacuum once they're apart. The learned potential PET-MAD ranked 2 cuts of the plane's own cell, and searched the lowest for other forms, in 90 relaxations from shakes and bursts of heat. It searched 2 doubled cells likewise, for reconstructions and stepped cuts, in 666 more. r²SCAN then relaxed the starts that are listed, and every value and structure here is DFT's. No atom was added or removed, and a reconstruction of a longer period would be missed. Proposed forms in which a layer peels off were left out, since in a metastable crystal they begin another phase. So were clean faces on which the search's heat or hard shakes had put an atom on another element's site, or sunk one metal below another, which takes diffusion. The slab's middle, with 6 of its atoms, was held as in the crystal. The rest was relaxed on 64 k-points, and the energy is on 162 k-points, with Methfessel–Paxton smearing of 0.2 eV and, where its faces differ, a dipole correction. A relaxation had that only if the slab has a gap and its two vacuum levels differ by over 1 eV. The closed cell has the same points in the plane, and its cut was opened by lengthening its third vector, with fewer points along that as it opens, which can move the curve's tail by up to 3% of the work. All values are from plane waves to 600 eV and the PAW datasets Co_sv_GW and Si. Stresses were corrected for the basis's Pulay stress. Moments, parallel on each face, were tried on any d elements among the atoms that lose bonds. A magnetic state is given if it's over 4 meV lower, so where moments are just setting in, a traction can be too high by a few per cent of the peak. PBEsol, RPBE and r²SCAN+rVV10 repeated the key energies, and the traction at r²SCAN's peak, as single points on its structures, strained to their own lattices, but for r²SCAN+rVV10, which is on r²SCAN's. The other functionals had the starting moments of r²SCAN's magnetic states, and tried no others. Bader's charges are from critic2. Neighbours are listed out to 2.81 Å, or to 1.22 times the nearest one's distance if that is more, and gaps are those on the k-mesh. There is no spin–orbit coupling, zero-point motion or temperature.", "known_errors": "The main method missed its check against published measurements, most of them taken from abstracts or at second hand: Griffith's toughness was off by 64% (1.3 MPa√m) at the median of 12 measured planes of metallic crystals, and too low in 9, as plastic flow adds to the real one, and the order was right in 60% of the pairs whose measurements differ by over 30%. The plane of lowest toughness was one that is seen to cleave most readily in 36 of 47 crystals. In a sample of planes, a finer k-mesh or a thicker slab moved the work by under 1%, but by 3% where a face reconstructs deeply. Single points in a second code, our DFT code, on the same structures gave most works within 2%, and all within about 4%. With dispersion a slab still attracts its images: twice the vacuum raised such functionals' works by up to 0.013 J/m², which is 3% of a layered crystal's. A harder search of the wider cells was then added wherever a wider form competes, except in metallic elements, but such a plane may have a still lower one. The traction is that of the cut of the lowest rigid work, and on the learned potential another cut's peak is over 10% lower in 4% of planes.", "doubts": ["Some of these results are doubtful; see the notes after them."], "rigid_work_of_separation_J_per_m2": {"r2SCAN": 5.24, "PBEsol": 5.31, "RPBE": 4.24, "r2SCAN+rVV10": 5.75}, "relaxed_work_of_separation_J_per_m2": {"r2SCAN": 5.21, "PBEsol": 5.23, "RPBE": 4.18, "r2SCAN+rVV10": 5.71}, "relaxed_work_of_separation_in_a_wider_cell_J_per_m2": {"r2SCAN": 4.93, "PBEsol": 5.12, "RPBE": 4.04, "r2SCAN+rVV10": 5.45}, "agreement_on_the_lowest_work": "The methods span 1.41 J/m², or 29% of their mean size.", "peak_traction_GPa": {"r2SCAN": 30.9, "PBEsol": 31.1, "RPBE": 25.8, "r2SCAN+rVV10": 31.9}, "agreement_on_the_traction": "The methods span 6.1 GPa, or 20% of their mean size.", "opening_at_the_peak_r2SCAN_ang": 0.6, "Griffith_toughness_r2SCAN_MPa_sqrt_m": [1.03, 1.06], "stiffness_along_the_normal_r2SCAN_GPa": 267, "cut": {"bonds_broken_in_the_cell": "4 Co–Si of 2.30 Å, 2 Si–Si of 2.66 Å", "outermost_atoms": "1 Co on the upper face and 2 Si on the lower", "gap_between_its_atomic_planes_ang": 1.33, "bonds_broken_per_nm2": 42.5, "rigid_work_per_broken_bond_r2SCAN_eV": 0.77}, "perfect_crystal_r2SCAN": {"space_group": "Fm-3m (225)", "conventional_cell_to_which_the_indices_refer": {"a_ang": 5.313}, "atoms": [{"element": "Si", "neighbours_ang": "4 Co at 2.300, 6 Si at 2.656", "bader_charge_e": 0.61}, {"element": "Co", "neighbours_ang": "8 Si at 2.300", "bader_charge_e": -1.21}]}, "rigid_opening_r2SCAN": {"columns": ["opening_ang", "energy_J_per_m2", "traction_GPa", "largest_moment_muB"], "rows": ["0 | 0.0 | -0.01 | –", "0.15 | 0.132 | 16.6 | –", "0.3 | 0.455 | 25.7 | –", "0.45 | 0.876 | 30.0 | –", "0.6 | 1.333 | 30.9 | –", "0.8 | 1.939 | 29.6 | –", "1.05 | 2.643 | 26.5 | –", "1.4 | 3.467 | 20.8 | –", "1.9 | 4.3 | 12.5 | 0.52", "2.6 | 4.866 | 4.96 | 0.87", "3.6 | 5.132 | 1.35 | 0.97", "apart | 5.243 | – | 0.98"]}, "starts_on_the_coarser_mesh_r2SCAN": [{"start": "the rigid cut", "work_J_per_m2": 5.23}, {"start": "the rigid cut", "cut": {"bonds_broken_in_the_cell": "4 Co–Si of 2.30 Å, 6 Si–Si of 2.66 Å", "outermost_atoms": "1 Si on both faces", "shape": "it shares one atomic plane's atoms between the sides"}, "work_J_per_m2": 5.54}, {"start": "a trial of moments", "work_J_per_m2": 5.21, "ended": "as the one given"}, {"start": "a shake of the best", "work_J_per_m2": 5.21}, {"start": "the potential's lowest", "cells": 2, "cut": "another, which is stepped", "work_J_per_m2": 5.04}, {"start": "the potential's lowest", "cells": 2, "cut": "another, which is stepped", "work_J_per_m2": 5.07}, {"start": "a trial of moments", "cells": 2, "cut": "another, which is stepped", "work_J_per_m2": 4.93, "ended": "as the one given"}, {"start": "the potential's lowest", "cells": 2, "cut": "another, which is stepped", "work_J_per_m2": 5.01}], "relaxed_slab_r2SCAN": {"work_function_eV": {"upper_face": 3.81, "lower_face": 4.78}, "moment_muB_per_cell": 0.54, "outermost_atoms_of_the_upper_face": [{"element": "Co", "depth_ang": 0.0, "moved_outwards_ang": -0.09, "moved_sideways_ang": 0.0, "neighbours_ang": "4 Si at 2.249", "bader_charge_e": -0.74, "moment_muB": 0.49}, {"element": "Si", "depth_ang": 1.24, "moved_outwards_ang": 0.0, "moved_sideways_ang": 0.0, "neighbours_ang": "2 Co at 2.249, 2 Co at 2.317, 5 Si at 2.657", "bader_charge_e": 0.67, "moment_muB": 0.0}], "outermost_atoms_of_the_lower_face": [{"element": "Si", "depth_ang": 0.0, "moved_outwards_ang": -0.03, "moved_sideways_ang": 0.0, "neighbours_ang": "2 Co at 2.278, 1 Si at 2.623, 4 Si at 2.656", "bader_charge_e": 0.27, "moment_muB": 0.0}, {"element": "Co", "depth_ang": 1.29, "moved_outwards_ang": 0.01, "moved_sideways_ang": 0.0, "neighbours_ang": "4 Si at 2.278, 4 Si at 2.304", "bader_charge_e": -1.19, "moment_muB": 0.0}], "structure": {"cell_ang": [[3.757, 0.0, 0.0], [0.0, 3.757, 0.0], [0.0, 0.0, 27.1]], "atoms_ang": ["Si -1.878 0.000 6.279", "Si -7.513 -1.878 6.279", "Co 1.878 1.878 7.568", "Si 0.000 1.878 8.902", "Si -5.635 0.000 8.902", "Co 3.757 3.757 10.215", "Si 1.878 3.757 11.563", "Si -3.757 1.878 11.563", "Co 5.635 5.635 12.891", "Si 3.757 5.635 14.219", "Si -1.878 3.757 14.219", "Co 7.513 7.513 15.547", "Si 5.635 7.513 16.874", "Si 0.000 5.635 16.874", "Co 9.392 9.392 18.177", "Si 7.513 9.392 19.534", "Si 1.878 7.513 19.534", "Co 11.270 11.270 20.770"]}}, "slab_in_the_wider_cell_r2SCAN": {"cell": "5.31 × 5.31 Å", "sort": "a stepped cut, which shares the atoms otherwise between the sides", "work_function_eV": 3.96, "moment_muB_per_cell": 2.53, "outermost_atoms_of_either_face": [{"element": "Co", "depth_ang": 0.0, "neighbours_ang": "4 Si at 2.278", "bader_charge_e": -0.43, "moment_muB": 1.16}, {"element": "Si", "depth_ang": 1.23, "neighbours_ang": "1 Co at 2.278, 2 Co at 2.296, 2 Si at 2.604, 1 Si at 2.645, 2 Si at 2.708", "bader_charge_e": 0.36, "moment_muB": 0.0}], "structure": {"cell_ang": [[3.757, -3.757, 0.0], [3.757, 3.757, 0.0], [0.0, 0.0, 28.4]], "atoms_ang": ["Si -3.795 -1.879 7.580", "Si -5.637 -0.037 7.580", "Si 0.035 -1.879 7.580", "Si -1.880 0.036 7.580", "Co -1.880 -1.879 6.346", "Co -0.001 -3.757 8.900", "Si -5.637 -3.766 10.224", "Si -7.523 -1.879 10.224", "Si -1.880 -3.749 10.224", "Si -3.750 -1.879 10.224", "Co -3.758 -3.757 8.900", "Co -1.880 -5.635 11.531", "Si -7.515 -5.635 12.890", "Si -9.393 -3.757 12.890", "Si -3.758 -5.635 12.890", "Si -5.637 -3.757 12.890", "Co -5.637 -5.635 11.551", "Co -3.758 -7.514 14.218", "Si -9.393 -7.514 15.547", "Si -11.272 -5.635 15.547", "Si -5.637 -7.514 15.547", "Si -7.515 -5.635 15.547", "Co -7.515 -7.514 14.218", "Co -5.637 -9.392 16.885", "Si -11.280 -9.392 18.212", "Si -13.150 -7.522 18.212", "Si -7.506 -9.392 18.212", "Si -9.393 -7.505 18.212", "Co -9.393 -9.392 16.906", "Co -7.515 -11.270 19.537", "Si -13.150 -11.307 20.857", "Si -15.065 -9.392 20.857", "Si -9.393 -11.234 20.857", "Si -11.235 -9.392 20.857", "Co -11.272 -11.270 19.537", "Co -9.393 -13.149 22.091"]}}, "notes_on_the_results": {"doubts": ["From either of two starts, a single point for PBEsol's value kept under half the moments of the state that it repeats, so it may be another magnetic state's.", "From either of two starts, a single point for RPBE's value kept under half the moments of the state that it repeats, so it may be another magnetic state's.", "r²SCAN gave the host's atoms at the faces moments of up to 1.16 μB, though the crystal isn't a magnet. It tends to overstate metals' magnetism."]}, "run_times": ["r²SCAN relaxation of the crystal, in VASP (3 atoms): 308 s on 16 vCPUs (AMD EPYC).", "a search of cuts and their faces on the learned potential PET-MAD (18 atoms): 277 s on 16 vCPUs (Intel Xeon).", "r²SCAN relaxation of a slab, in VASP, 3 runs (18 atoms): 1,047 to 1,659 s each on 16 vCPUs (AMD EPYC).", "r²SCAN relaxation of a slab, from a shake, in VASP (18 atoms): 5,265 s on 16 vCPUs (AMD EPYC).", "r²SCAN single point of a slab, in VASP, 4 runs (18 atoms): 379 to 1,827 s each on 16 vCPUs (AMD EPYC).", "r²SCAN single point of the closed cell, in VASP (18 atoms): 358 s on 16 vCPUs (AMD EPYC).", "r²SCAN single point of a partly opened cut, in VASP, 10 runs (18 atoms): 472 to 2,456 s each on 16 vCPUs (AMD EPYC, Intel Xeon).", "PBEsol relaxation of the crystal, in VASP (3 atoms): 21 s on 16 vCPUs (AMD EPYC).", "PBEsol single point of the closed cell, in VASP (18 atoms): 231 s on 16 vCPUs (Intel Xeon).", "PBEsol single point of a slab, in VASP, 4 runs (18 atoms): 641 to 881 s each on 16 vCPUs (AMD EPYC, Intel Xeon).", "PBEsol single point of a partly opened cut, in VASP (18 atoms): 202 s on 16 vCPUs (AMD EPYC).", "RPBE relaxation of the crystal, in VASP (3 atoms): 29 s on 16 vCPUs (AMD EPYC).", "RPBE single point of the closed cell, in VASP (18 atoms): 174 s on 16 vCPUs (Intel Xeon).", "RPBE single point of a slab, in VASP, 4 runs (18 atoms): 715 to 1,616 s each on 16 vCPUs (AMD EPYC).", "RPBE single point of a partly opened cut, in VASP (18 atoms): 215 s on 16 vCPUs (Intel Xeon).", "r²SCAN+rVV10 single point of the closed cell, in VASP (18 atoms): 324 s on 16 vCPUs (AMD EPYC).", "r²SCAN+rVV10 single point of a slab, in VASP, 2 runs (18 atoms): 1,553 to 1,644 s each on 16 vCPUs (AMD EPYC).", "r²SCAN+rVV10 single point of a partly opened cut, in VASP (18 atoms): 399 s on 16 vCPUs (AMD EPYC).", "a search of faces in a wider cell on the learned potential PET-MAD, 4 runs (36 atoms): 516 to 1,490 s each on 16 vCPUs (AMD EPYC).", "r²SCAN relaxation of a slab, in VASP, 6 runs (36 atoms): 1,058 to 3,744 s each on 32 vCPUs (AMD EPYC).", "r²SCAN single point of a slab, in VASP, 2 runs (36 atoms): 2,113 to 2,341 s each on 32 vCPUs (AMD EPYC, Intel Xeon).", "PBEsol single point of a slab, in VASP, 4 runs (36 atoms): 1,393 to 1,944 s each on 32 vCPUs (AMD EPYC, Intel Xeon).", "RPBE single point of a slab, in VASP, 4 runs (36 atoms): 1,349 to 2,043 s each on 32 vCPUs (AMD EPYC, Intel Xeon).", "r²SCAN+rVV10 single point of a slab, in VASP, 2 runs (36 atoms): 2,241 to 3,667 s each on 32 vCPUs (AMD EPYC).", "r²SCAN phonons and stiffness of the unstrained crystal, in VASP (24 atoms): 2,444 s on 32 vCPUs (AMD EPYC)."]}